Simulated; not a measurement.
{"formula": "CaRhCu4", "space_group": "F-43m", "property": "optical response and colour of a metal", "method": {"name": "r²SCAN", "program": "dft", "known_error": "In our tests on 21 metals, its reflectance near 633 nm missed the measured one by 4 percentage points in the median, but by 19 to 28 in copper, TiN and AuAl₂, and in an earlier test by 38 in VN."}, "notes": ["The spectrum is that of independent particles, without local fields or spin–orbit coupling. The free electrons' damping isn't calculated, but taken as 0.1 eV. The transitions between bands are smeared by 0.1 eV, and their lifetimes, which would smooth peaks and dips, are left out.", "A reflectance is a flat surface's at normal incidence, and the colour is that of its mirror reflection in daylight. They and ε are means over polarisations. The film is free-standing and has that mean ε, and the sunlight is AM1.5G. The sphere is far smaller than the wavelength, and a value for a range is a mean over photon energy. The dip is the lowest clear local minimum from 390 to 750 nm, and its place is only rough.", "r²SCAN puts the filled d bands of Cu too high, so any transitions from them begin too low, in a true metal by some tenths of an eV.", "The lowest plasmon is taken as the first energy at which ε₁ rises through zero with an ε₂ under 2, or under 5 if that zero is sharp. The strongest peak of energy loss can lie far higher. Over 8 eV ε₁ often grazes zero, so the plasmon can be many eV wide, and another zero could have counted. Its energy hasn't been tested against measurement."], "values": {"unscreened_plasma_energy_of_free_electrons_eV": 3.52, "lowest_plasmon_eV": 8.84, "interband_onset_eV": null, "reflectance_percent": {"450 nm": 68, "550 nm": 58, "633 nm": 65, "650 nm": 66}, "permittivity_at_633_nm": {"ε1": -9.7, "ε2": 20}, "dip_in_reflectance": {"wavelength_nm": 560, "reflectance_percent": 57}, "interband_ε2": {"0.5 eV": 52, "0.75 eV": 49, "1 eV": 50, "1.25 eV": 52, "1.5 eV": 36, "2 eV": 19, "3 eV": 8.4, "5 eV": 8.3}, "plasmonic_quality_−ε1/ε2_at_633_nm": 0.48, "colour_CIELAB": {"L*": 82, "a*": 3, "b*": -6, "C*": 7}, "sunlight_absorbed_by_an_opaque_piece_percent": 35, "daylight_through_a_10_nm_film_percent": 21, "absorption_of_a_small_sphere_in_water_um2_per_um3": {"400 to 700 nm": 15, "700 to 1350 nm": 3.5}, "mean_interband_ε2_from_800_to_2500_nm": 49}, "structure": {"cell": {"a": 6.965}, "sites": [["Ca", "4a", 0, 0, 0], ["Rh", "4c", 0.25, 0.25, 0.25], ["Cu", "16e", 0.6242, 0.6242, 0.6242]], "relaxed_in": "r²SCAN", "starting_structure": "a calculated one from the Alexandria database"}, "ground_state": {"method": "r²SCAN", "program": "dft", "energy_above_hull_meV_per_atom": 95, "magnetic_order": "none"}, "notes_on_the_results": {"notes": ["The mean ε₁ first rises through zero at 0.41 eV, but with an ε₂ of 57 that is too damped to count as a plasmon. The lowest zero that is sharp, or has little loss, is the plasmon at 8.84 eV.", "Up to 8 eV, the mean ε₂ of the transitions between bands has local peaks of 65 at 0.6 eV, 54 at 1.2 eV and 9.9 at 4.8 eV. It is already over 1 at 0.3 eV, the lowest energy that is looked at, so no onset is given. A clear window, in which it stays under 1 just above the plasmon, is looked for only where the plasmon lies under 5 eV.", "Between 0.5 and 5 eV, a small sphere of it in water absorbs with its most prominent peak at 4.04 eV, where its cross-section for each volume is 77 μm² per μm³ and ε is −1.7 + 4.9i. The sphere's plasmon needs ε₁ near −3.5 and a small ε₂."]}, "run_times": {"this_property": ["r²SCAN single point with independent-particle optics (6 atoms, 9×9×9 k-mesh, 90 bands, k·p interpolation between the k-points): 23 s on 4 vCPUs (AMD EPYC)."]}}